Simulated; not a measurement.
{"step": "CH* → C* + H*", "face": "β-Mo₂N(001)", "about": "Part of a network of reactions for the thermal atomic layer deposition of Mo2N on itself. The slab was cut from the crystal at rev-vdW-DF2's lattice (a = 4.244, c = 7.987 Å), and is 10.3 Å thick, with its lowest 67% of atoms held and Mo and N outermost. In rev-vdW-DF2 it had the lowest surface energy of 12 endings with the film's own formula, of 8 low-index faces that aren't polar, each in its smallest cell. In rev-vdW-DF2's tests of this slab with Cl, CO and an adatom, a finer k-mesh than the energies' moved an energy of adsorption by up to 0.03 eV (1.3%), a wider cell (where the site was the same) by 0.01 eV (0.4%), and more held layers by 0.01 eV (0.6%), where the percentages are of those energies' mean size. In rev-vdW-DF2 3.5% of the bulk crystal's phonon modes are imaginary, down to 125i cm⁻¹, so it may distort, though this slab didn't. By that functional's static energies this ending would take up more N wherever the film is stable, so a lone fragment here binds to a face that would probably be partly covered. Vibrations are taken on a rigid slab, so by the reduced mass the stretch of a bond to one of its N, other than H's, can be a quarter or more too low. The film is taken to be this form of the crystal, though it may grow in another, or be amorphous.", "method": "Plane-wave PAW DFT in our DFT code. rev-vdW-DF2 made the structures and vibrations, from starts that learned potentials proposed, and r²SCAN+rVV10, optB88-vdW and RPBE are single points on those structures. optB88-vdW is close kin to rev-vdW-DF2, so their agreement shows little, and RPBE has no dispersion, so it binds large fragments too weakly. A star marks what is adsorbed. Each fragment is alone in its cell on a clean face, where a film that grows is crowded and rough. Energies are electronic, with no zero-point energy unless they say so. The slab is Mo72N36, with its lowest 72 atoms held, in a cell of 1.08 nm² by 25 Å, with a dipole correction. Its k-mesh is 2×2 shifted for structures and 3×3 shifted for energies, which are extrapolated from a Gaussian smearing of 0.2 eV. Each energy had a search for lower electronic states. rev-vdW-DF2's also tested for a magnet, and the other methods have spin only where it found one. Wavenumbers are with the slab held still, so by the reduced mass the stretch of a bond to one of its atoms is too low, by up to about half where that atom is much the lighter. Reactants and products are each at their lowest found, and apart, from runs that aren't among those timed here. Atoms count as bonded within 1.22 times the sum of their covalent radii plus 0.1 Å, and hollows of different stacking aren't told apart.", "search": "The learned potential PET-MAD began 18 scans and 40 guesses with the bonds half made, and refined the lowest, which it also tried at 24 other places. Another learned potential climbed from 32 copies of the lowest tops. DFT tried 1 of the lowest paths, and a lower one may exist. Moves between sites and conformers are taken to be faster than the step. One calculator jumped between all these structures, which is the likely cause of any warning on its trajectory's energy.", "known_errors": ["Against 15 barriers of small molecules on Ru, Rh, Ir and NiAl, derived from measurements (three are those of functionals that match molecular beams, one of them RPBE), the mean absolute error was 0.41 eV (46% of the mean size) in rev-vdW-DF2, 0.50 (55%) in r²SCAN+rVV10, 0.35 (39%) in optB88-vdW and 0.16 (18%) in RPBE. On average rev-vdW-DF2 put the 7 from the gas 0.56 eV (77%) too low, the 5 splittings on the surface 0.29 eV (31%) too low and the 3 recombinations 0.28 eV (22%) too high. In rev-vdW-DF2, 29 differences between them of over 0.2 eV (0.87 on average) were 58% off, and 86% had the right sign. So rev-vdW-DF2 missed our pass mark (0.2 eV and 25%, with differences under 50% off and 85% right in sign). RPBE met it. Trends between faces are barely tested. No measured case had a halogen, a precursor or a large ligand, or was on Mo or a silicide.", "A random 162 steps were searched again on PET-MAD alone, about three times as hard and from another seed. In rev-vdW-DF2 its top was over 0.1 eV lower (about 14% of a typical barrier) in 24, and that much higher in 11. Only 10 of the lower ones were converged saddles that lead to the products, and those were at most 0.5 eV lower.", "As a test of the program alone, VASP made r²SCAN+rVV10 single points on the same structures for 1099 steps of smaller fragments without spin. Its barriers differed from our DFT code's by a mean 0.004 eV (0.6% of their mean size), and by at most 0.03."], "outcome": "The top is a saddle that was converged on DFT's forces, with a negative curvature along its mode. DFT relaxations from its two sides gave the structures before and after it. Those could stop at 0.05 eV/Å, so either may be a shelf and no true minimum.", "top_above_the_reactants_eV": {"rev-vdW-DF2": 0.51, "r²SCAN+rVV10": 0.53, "optB88-vdW": 0.57, "RPBE": 0.61, "range": "0.10 eV, 18% of their mean size (0.06 eV without RPBE)"}, "reaction_energy_eV": {"rev-vdW-DF2": -0.25, "r²SCAN+rVV10": -0.2, "optB88-vdW": -0.16, "RPBE": -0.09, "range": "0.16 eV, 91% of their mean size (0.09 eV without RPBE)", "signs": "agree"}, "rates": {"about": "By transition-state theory, at kT/h over the highest in free energy of the top and the two sides, with no tunnelling, diffusion or count of equivalent paths. Where two fragments meet, a constant is per site, and is to be multiplied by both coverages. The adsorbate's atoms vibrate harmonically on a rigid slab, with imaginary modes and those under 50 cm⁻¹ raised to that, which understates the entropy of what is loosely bound.", "°C": [200, 300, 400], "forward": {"rev-vdW-DF2_zero_point_change_to_the_top_eV": -0.1, "rev-vdW-DF2_prefactor_over_the_top_at_300_°C_per_s": "7.3e+12", "log10_rate_constant_per_s": {"rev-vdW-DF2": [8.4, 9.2, 9.8], "r²SCAN+rVV10": [8.3, 9.1, 9.7], "optB88-vdW": [7.8, 8.7, 9.3], "RPBE": [7.4, 8.4, 9.1], "range": [1.0, 0.8, 0.7], "range_without_RPBE": [0.6, 0.5, 0.5]}}, "backward": {"rev-vdW-DF2_zero_point_change_to_the_top_eV": 0.02, "rev-vdW-DF2_prefactor_over_the_top_at_300_°C_per_s": "7.5e+12", "log10_rate_constant_per_s": {"rev-vdW-DF2": [4.5, 6.0, 7.1], "r²SCAN+rVV10": [4.9, 6.4, 7.3], "optB88-vdW": [4.8, 6.3, 7.3], "RPBE": [5.2, 6.6, 7.5], "range": [0.7, 0.6, 0.4], "range_without_RPBE": [0.4, 0.4, 0.2]}}}, "in_rev-vdW-DF2": {"apart": {"CH*": "C to 4 Mo", "C*": "C to 5 Mo", "H*": "H to 4 Mo"}, "along_the_path": {"before": {"eV_against_the_top_on_the_structures_mesh": -0.53, "parting_C1–H2_Å": 1.12, "bonded": "C to 4 Mo"}, "top": {"eV_against_the_top_on_the_structures_mesh": 0.0, "parting_C1–H2_Å": 1.51, "bonded": "C to 5 Mo; H to 1 Mo"}, "after": {"eV_against_the_top_on_the_structures_mesh": -0.61, "parting_C1–H2_Å": 2.7, "bonded": "C to 5 Mo; H to 1 Mo"}}, "at_the_top": {"bonds_to_the_slab_Å": {"C1–Mo(s)": [2.09, 2.13, 2.13, 2.17, 2.58], "H2–Mo(s)": [1.82]}, "bader_charge_e": -1.21, "bader_charges_e": {"C1": -1.08, "H2": -0.13}, "work_function_eV": {"clean": 4.15, "with_it": 4.28}, "d_band_centre_of_the_bonded_atoms_when_clean_eV": -0.33, "largest_move_of_a_slab_atom_Å": 0.17, "wavenumbers_cm-1": "933i 397 523 544 745 1493", "structure_Å": "C1 0.00 0.00 0.45; H2 0.83 0.82 1.40; Mo(s) -0.06 -0.06 -2.13; Mo(s) -1.47 -1.45 -0.22; Mo(s) 1.40 1.39 -0.23; Mo(s) -1.48 1.36 -0.26; Mo(s) 1.35 -1.50 -0.26"}}, "run_times": ["a search for a fragment's poses with the learned potential PET-MAD (110 atoms): 141 s on 16 vCPUs (AMD EPYC).", "a search for a step's saddles with the learned potential PET-MAD (110 atoms): 435 s on 16 vCPUs (AMD EPYC).", "rev-vdW-DF2 search for a saddle and its ends in our DFT code, with the learned potential PET-MAD choosing the steps (110 atoms): 1,393 s on 16 vCPUs (Intel Xeon).", "rev-vdW-DF2 relaxation of a slab in our DFT code (108 atoms): 56 s on 16 vCPUs (AMD EPYC).", "rev-vdW-DF2 single point on a slab in our DFT code, with a search for lower electronic states, 3 runs (108 to 110 atoms): 35 to 473 s each on 16 vCPUs (AMD EPYC, Intel Xeon).", "r²SCAN+rVV10 single point on a slab in our DFT code, with a search for lower electronic states, 2 runs (108 to 110 atoms): 193 to 332 s each on 16 vCPUs (AMD EPYC, Intel Xeon).", "optB88-vdW single point on a slab in our DFT code, with a search for lower electronic states, 2 runs (108 to 110 atoms): 247 to 277 s each on 16 vCPUs (Intel Xeon).", "RPBE single point on a slab in our DFT code, with a search for lower electronic states, 2 runs (108 to 110 atoms): 180 to 201 s each on 16 vCPUs (Intel Xeon).", "searches for saddles and their ends with a learned potential, and not DFT (110 atoms): 21 s on one shared H100.", "rev-vdW-DF2 force constants of an adsorbate by finite differences in our DFT code (110 atoms): 173 s on 16 vCPUs (AMD EPYC)."]}